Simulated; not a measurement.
{"formula": "Na3Ac2(BO3)3", "space_group": "Amm2", "property": "spin–orbit splittings at the band edges", "method": {"name": "r²SCAN with spin–orbit coupling", "program": "dft", "known_error": "In our tests on 11 semiconductors with no atom heavier than tellurium, r²SCAN's split-off energies were typically 5% under the measured ones (in Carrier and Wei, arXiv:cond-mat/0403409), while its gaps are usually too narrow, and its spin splittings have had only one test against measurement (Sakano et al., arXiv:1205.3005)."}, "notes": ["The bands, and so the gap, were made self-consistent with spin–orbit coupling, with no atom moved.", "Coordinates of k are in the reciprocal axes of the conventional cell.", "The remaining notes are on the crystal's structure and ground state.", "The gap in r²SCAN is typically 20 to 30% too narrow, by our tests."], "structure": {"cell": {"a": 5.209, "b": 11.56, "c": 7.604}, "sites": [["Na", "2a", 0, 0, 0], ["Na", "2a", 0, 0, 0.4025], ["Na", "2b", 0.5, 0, 0.6377], ["Ac", "4e", 0.5, 0.2136, 0.254], ["B", "2b", 0.5, 0, 0.0187], ["B", "4d", 0, 0.2102, 0.5749], ["O", "2b", 0.5, 0, 0.2019], ["O", "4d", 0, 0.1819, 0.1559], ["O", "4e", 0.5, 0.1029, 0.931], ["O", "8f", 0.2304, 0.1555, 0.5394]], "relaxed_in": "r²SCAN", "starting_structure": "a guess, made by putting other elements into another crystal's structure, and relaxing or resizing it with learned potentials"}, "values": {"r²SCAN_gap_without_the_coupling_eV": 4.12, "r²SCAN_gap_with_the_coupling_eV": 4.11, "valence_top_at": "near k = (0.03, 0, 0)", "conduction_bottom_at": "Γ", "valence_spin_splitting_meV": 11, "valence_spin_splitting_coefficient_α_eV_Å": 0.14, "conduction_spin_splitting_meV": 0, "conduction_spin_splitting_coefficient_α_eV_Å": "under 0.05"}, "ground_state": {"method": "r²SCAN", "program": "dft", "energy_above_hull_meV_per_atom": 6, "magnetic_order": "none"}, "notes_on_the_results": {"notes": ["Without the coupling, neither edge is a threefold level that lies clear of the other bands, so no split-off energy is given.", "Spins at the valence edge: the band's two branches lie 11 meV apart. The edge lies 0.038 Å⁻¹ from Γ, where time reversal makes them meet, and 3.0 meV higher than the band there. Near Γ they part by 2αk, with a linear coefficient α of 0.14 eV Å along [1 0 0] and next to nothing across it. The spins keep mostly to one axis, along [0 1 0]. Their component along it makes up 100% of their squared length, with each direction of k weighted by its splitting squared. Rashba's pattern makes up 53% of the spins' squared length, with the same weights.", "Spins at the conduction edge: the band's two branches lie within 1 meV of each other. Near Γ they have no splitting that is linear in k, or one with a coefficient under 0.05 eV Å. The fit gives about 0.046, which is too small to be resolved here."]}, "run_times": {"this_property": ["r²SCAN+SOC single point with band energies (17 atoms, 54 k-points, with a search for the band edges over many further k-points): 3.9 min on 16 vCPUs (Intel Xeon)."]}}